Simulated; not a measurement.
{"material": "amorphous MgO on monolayer WSe₂", "family": "amorphous insulators on monolayer channels", "design": {"channel": "WSe2", "host": "Mg", "guest": "Mg", "share": 0.2, "nitrogen": 0}, "what": "one periodic stack of amorphous MgO and monolayer WSe₂, with two interfaces", "formula": "Mg78W12H8O82Se24", "method": "A stack is periodic, with one perfect trigonal prismatic sheet of 12 formula units between the two faces of a film of the insulator. The film was melted and quenched alone by the learned potential PET-MAD, with every mass set to 25 u, and four hydrogens on each face, which extra anions balance (two H₂O in an oxide). Restraints kept it within 21 Å, the anions apart, and each hydrogen on an anion near its face. That potential, with D3's dispersion, laid the sheet on the film and set the stack's height. Then r²SCAN+rVV10 relaxed its atoms for up to about eight steps at Γ, and r²SCAN at one other k-point lined up the sheet and the film's middle by the potentials at their atoms. The insulator's edges are medians over 6 cells of the glass alone, which PET-MAD quenched and r²SCAN relaxed. They are from PBE0 with 1/ε∞ of exact exchange, in one snapshot of PET-MAD's zero-point and 300 K vibrations. The sheet is cut from the 2H crystal, as r²SCAN+rVV10 relaxes that. Its edges are the free sheet's in HSE06, each moved as spin–orbit coupling moves r²SCAN's. The code is our DFT code, but for the crystal, the spin–orbit shifts and the glass's ε∞, which are VASP's.", "check_against_measurements": {"summary": "This method failed its check, against 20 barriers for holes by photoemission on MoS₂ and WS₂ of one or more layers. A change of insulator was 1.31 eV off (root mean square), where 0.5 was allowed and predicting no change gives 1.28. The values were 1.0 eV off, and the worst, one each of TiO₂ and ZnO, 2.5 eV. Three changes of channel on silica were 0.95 eV off, against 0.57. Six conduction edges by internal photoemission were from 0.4 eV too low to 1.4 eV too high. These figures are from before hydrogen was tethered to the anions in the melt. The channel's gap, which the barrier for electrons subtracts, is unchecked, as are the density, the permittivity and the bonds.", "properties": {}}, "caveats": ["The barriers rest on the dipoles of the film's faces, which the potential and the assumed amount of hydrogen set, and the standard errors leave that out. The potential feels no long-range field, and nothing keeps a film unpolarised. So a stack's barriers are for the film's middle, between faces whose own can differ by 2 eV. An insulator that is grown on a sheet may meet it quite differently, and its screening of the sheet's gap isn't included.", "A stack has a gap if r²SCAN gives it over 0.3 eV at its one k-point. The others are averaged in, and the mean is unsound if they are the majority.", "By our own rule, a cell is partly crystallised if its cations' strongest Bragg peak is over half a perfect crystal's. Glassy ones have 0.15 to 0.4 of it, and some lie between.", "The hybrid's gaps of these glasses can miss those of real films by about 2 eV either way. Silica's is 9.9 eV against a measured 8.9 (Afanas'ev and Stesmans, 2000).", "The quick quench leaves defects in some films, such as molecules of water, or silicon with under four anions."], "this_stack": {"electron_barrier_ev": 2.47, "hole_barrier_ev": 1.428, "r2scan_gap_at_one_k_point_ev": 1.299}, "mean_of_all_stacks": {"electron_barrier_ev": 2.103, "hole_barrier_ev": 1.795, "percent_with_a_gap": 100.0}, "partly_crystallised": false, "strongest_bragg_peak_of_the_cations": 0.274, "closest_pair_across_without_hydrogen": {"atoms": "Se–O", "angstrom": 3.02}, "hydrogens_on_no_anion": 0, "oxygens_with_two_or_more_hydrogens": 0, "quench_ps": 15.6, "structure_from_learned_potential": {"lattice_angstrom": [[11.424, 0.0, 0.0], [-5.712, 9.894, 0.0], [0.0, 0.0, 25.994]], "sites_fractional": [["W", 0.1354, 0.662, 0.0652], ["Se", 0.8045, 0.3284, 0.0006], ["Se", 0.8027, 0.3291, 0.1292], ["W", 0.3037, 0.9959, 0.0648], ["Se", 0.9709, 0.6639, 0.0008], ["Se", 0.9697, 0.6612, 0.1297], ["W", 0.1367, 0.1605, 0.0652], ["Se", 0.8055, 0.8314, 0.0033], ["Se", 0.8036, 0.8278, 0.1298], ["W", 0.3045, 0.4957, 0.0652], ["Se", 0.9702, 0.1627, 0.0025], ["Se", 0.9722, 0.1629, 0.1305], ["W", 0.471, 0.8289, 0.0649], ["Se", 0.1357, 0.4946, 0.0028], ["Se", 0.1378, 0.496, 0.1293], ["W", 0.4706, 0.3276, 0.0641], ["Se", 0.1365, 0.9946, 0.001], ["Se", 0.1387, 0.9959, 0.1296], ["W", 0.6372, 0.6627, 0.0653], ["Se", 0.303, 0.328, 0.0009], ["Se", 0.3035, 0.3272, 0.1277], ["W", 0.805, 0.9967, 0.0665], ["Se", 0.471, 0.6624, 0.001], ["Se", 0.4705, 0.6625, 0.129], ["W", 0.6379, 0.1627, 0.0648], ["Se", 0.3037, 0.8284, 0.0011], ["Se", 0.3019, 0.8279, 0.1277], ["W", 0.8055, 0.4957, 0.0645], ["Se", 0.471, 0.1611, 0.0005], ["Se", 0.4709, 0.1624, 0.1285], ["W", 0.9719, 0.8292, 0.066], ["Se", 0.6381, 0.4965, 0.0009], ["Se", 0.638, 0.4947, 0.1275], ["W", 0.9691, 0.3285, 0.0661], ["Se", 0.639, 0.9954, 0.0015], ["Se", 0.6374, 0.9962, 0.1289], ["O", 0.7972, 0.4876, 0.5135], ["Mg", 0.0723, 0.432, 0.6279], ["Mg", 0.5966, 0.3864, 0.7505], ["Mg", 0.0975, 0.7867, 0.8029], ["O", 0.0378, 0.7865, 0.5359], ["Mg", 0.932, 0.7962, 0.388], ["O", 0.123, 0.5663, 0.5676], ["Mg", 0.9903, 0.1186, 0.2671], ["Mg", 0.1822, 0.2351, 0.4671], ["O", 0.1774, 0.2042, 0.2906], ["O", 0.721, 0.3315, 0.7171], ["Mg", 0.1484, 0.8144, 0.3481], ["O", 0.6591, 0.0415, 0.7322], ["Mg", 0.1778, 0.4551, 0.7367], ["Mg", 0.7254, 0.3276, 0.8404], ["O", 0.6637, 0.4193, 0.4066], ["Mg", 0.0042, 0.3483, 0.4176], ["Mg", 0.4714, 0.8057, 0.4762], ["Mg", 0.9452, 0.4436, 0.5333], ["O", 0.8818, 0.632, 0.65], ["Mg", 0.837, 0.8745, 0.8444], ["Mg", 0.7658, 0.3386, 0.456], ["O", 0.0641, 0.2133, 0.4089], ["O", 0.84, 0.2534, 0.5162], ["O", 0.767, 0.7165, 0.8914], ["O", 0.2507, 0.3959, 0.5102], ["Mg", 0.487, 0.249, 0.4271], ["O", 0.1741, 0.5755, 0.6811], ["O", 0.3404, 0.4318, 0.7247], ["Mg", 0.6863, 0.5448, 0.4623], ["O", 0.3465, 0.3084, 0.4181], ["Mg", 0.3685, 0.3053, 0.2681], ["Mg", 0.9543, 0.9064, 0.5054], ["Mg", 0.5649, 0.9446, 0.6698], ["O", 0.1392, 0.8355, 0.271], ["O", 0.8424, 0.7346, 0.4577], ["Mg", 0.7522, 0.0852, 0.4793], ["Mg", 0.4848, 0.4537, 0.3729], ["O", 0.1145, 0.4984, 0.3701], ["Mg", 0.95, 0.2186, 0.7973], ["O", 0.805, 0.8666, 0.3731], ["O", 0.1668, 0.5869, 0.2665], ["Mg", 0.2724, 0.5835, 0.3286], ["O", 0.428, 0.2131, 0.7456], ["Mg", 0.1117, 0.0774, 0.8442], ["O", 0.6926, 0.7562, 0.6012], ["O", 0.5431, 0.4603, 0.515], ["Mg", 0.1915, 0.7568, 0.5319], ["Mg", 0.7896, 0.8669, 0.2989], ["O", 0.9726, 0.6326, 0.7555], ["O", 0.5097, 0.3466, 0.3199], ["Mg", 0.1973, 0.0236, 0.5545], ["Mg", 0.3663, 0.6467, 0.6588], ["O", 0.3523, 0.1191, 0.2612], ["Mg", 0.7671, 0.1984, 0.3359], ["Mg", 0.6362, 0.5829, 0.848], ["O", 0.2794, 0.7027, 0.4804], ["O", 0.3957, 0.5205, 0.6141], ["Mg", 0.5583, 0.7327, 0.3618], ["O", 0.4414, 0.0421, 0.6732], ["O", 0.9523, 0.6654, 0.3394], ["O", 0.4977, 0.8296, 0.8254], ["Mg", 0.5011, 0.5976, 0.7594], ["O", 0.4228, 0.5542, 0.3299], ["O", 0.5819, 0.4095, 0.6243], ["O", 0.2855, 0.9128, 0.7754], ["Mg", 0.9356, 0.746, 0.272], ["Mg", 0.8048, 0.6453, 0.7661], ["Mg", 0.0589, 0.6647, 0.686], ["Mg", 0.1521, 0.0106, 0.2823], ["Mg", 0.6385, 0.0133, 0.8112], ["Mg", 0.4658, 0.2027, 0.6288], ["O", 0.8734, 0.3499, 0.6265], ["Mg", 0.6181, 0.3535, 0.5424], ["O", 0.7021, 0.4729, 0.8128], ["Mg", 0.8233, 0.2071, 0.6854], ["Mg", 0.7418, 0.6837, 0.6624], ["Mg", 0.7608, 0.1883, 0.5826], ["Mg", 0.3819, 0.6442, 0.8494], ["Mg", 0.1886, 0.1904, 0.3658], ["Mg", 0.4268, 0.4963, 0.4733], ["O", 0.1093, 0.2842, 0.6238], ["O", 0.626, 0.5523, 0.7162], ["O", 0.828, 0.8681, 0.6969], ["Mg", 0.279, 0.573, 0.5326], ["O", 0.4928, 0.7507, 0.7192], ["Mg", 0.2689, 0.3426, 0.5811], ["Mg", 0.618, 0.9723, 0.274], ["Mg", 0.2116, 0.9833, 0.4292], ["O", 0.2951, 0.1852, 0.6017], ["O", 0.006, 0.9686, 0.5941], ["Mg", 0.5564, 0.6145, 0.2712], ["Mg", 0.2895, 0.3538, 0.8517], ["O", 0.446, 0.4656, 0.2253], ["O", 0.1482, 0.0836, 0.711], ["Mg", 0.9963, 0.5205, 0.321], ["Mg", 0.2796, 0.7931, 0.2651], ["O", 0.9676, 0.0166, 0.8928], ["O", 0.4859, 0.6737, 0.5208], ["Mg", 0.7272, 0.4794, 0.3309], ["O", 0.2234, 0.4793, 0.8866], ["Mg", 0.5025, 0.0687, 0.5297], ["Mg", 0.3914, 0.1009, 0.8137], ["O", 0.9085, 0.3639, 0.8282], ["O", 0.4507, 0.5217, 0.8322], ["O", 0.4513, 0.9227, 0.2331], ["Mg", 0.0015, 0.792, 0.6085], ["O", 0.3172, 0.9465, 0.5529], ["Mg", 0.9509, 0.6532, 0.4784], ["O", 0.9862, 0.4927, 0.4578], ["Mg", 0.365, 0.7845, 0.7697], ["Mg", 0.1239, 0.1284, 0.6403], ["O", 0.0096, 0.8998, 0.8062], ["Mg", 0.3312, 0.8976, 0.6229], ["O", 0.5849, 0.1523, 0.8174], ["Mg", 0.4748, 0.1613, 0.3232], ["Mg", 0.761, 0.4304, 0.6465], ["O", 0.5767, 0.071, 0.3235], ["O", 0.0957, 0.6859, 0.8653], ["Mg", 0.5789, 0.832, 0.5709], ["O", 0.738, 0.6482, 0.2873], ["Mg", 0.267, 0.2451, 0.7523], ["Mg", 0.091, 0.5182, 0.8462], ["O", 0.3041, 0.7772, 0.3421], ["O", 0.5669, 0.6119, 0.4214], ["O", 0.8181, 0.3773, 0.3143], ["Mg", 0.834, 0.9391, 0.6253], ["O", 0.7432, 0.0457, 0.6309], ["Mg", 0.4628, 0.4486, 0.6677], ["O", 0.8106, 0.1928, 0.4103], ["O", 0.1192, 0.9819, 0.3626], ["O", 0.8204, 0.0795, 0.2948], ["O", 0.703, 0.7304, 0.7937], ["O", 0.8225, 0.0176, 0.7995], ["Mg", 0.8838, 0.0555, 0.4007], ["Mg", 0.5577, 0.5827, 0.5688], ["O", 0.59, 0.9633, 0.5196], ["O", 0.1323, 0.2452, 0.8045], ["Mg", 0.6922, 0.8696, 0.7473], ["Mg", 0.2632, 0.9947, 0.7098], ["Mg", 0.564, 0.145, 0.7333], ["O", 0.4404, 0.8138, 0.6194], ["O", 0.9592, 0.9344, 0.2618], ["O", 0.3053, 0.1865, 0.8478], ["O", 0.2371, 0.5948, 0.7941], ["O", 0.1603, 0.8459, 0.6566], ["Mg", 0.152, 0.6356, 0.4239], ["Mg", 0.4629, 0.9414, 0.3757], ["Mg", 0.9758, 0.9731, 0.744], ["O", 0.8389, 0.9755, 0.474], ["O", 0.1062, 0.783, 0.4257], ["Mg", 0.7136, 0.802, 0.4414], ["O", 0.3912, 0.0675, 0.3931], ["O", 0.5732, 0.2186, 0.4831], ["O", 0.5987, 0.7992, 0.2886], ["O", 0.9764, 0.3192, 0.7319], ["O", 0.1484, 0.0542, 0.4859], ["O", 0.5961, 0.1974, 0.5852], ["Mg", 0.8982, 0.4314, 0.7562], ["O", 0.5592, 0.8611, 0.4114], ["H", 0.3805, 0.072, 0.2379], ["H", 0.1495, 0.5351, 0.2355], ["H", 0.4548, 0.9052, 0.1973], ["H", 0.4993, 0.4616, 0.1975], ["H", 0.8015, 0.7229, 0.9254], ["H", 0.2087, 0.4725, 0.9233], ["H", 0.0624, 0.7, 0.8971], ["H", 0.953, 0.0624, 0.9207]]}, "structure_after_r2scan": {"lattice_angstrom": [[11.424, 0.0, 0.0], [-5.712, 9.894, 0.0], [0.0, 0.0, 25.994]], "sites_fractional": [["W", 0.1236, 0.6966, 0.06], ["Se", 0.7893, 0.3607, 0.9949], ["Se", 0.7891, 0.3618, 0.1242], ["W", 0.29, 0.0284, 0.06], ["Se", 0.9575, 0.6967, 0.9959], ["Se", 0.9558, 0.695, 0.1242], ["W", 0.1225, 0.1933, 0.0594], ["Se", 0.7897, 0.8634, 0.9957], ["Se", 0.7889, 0.8615, 0.1247], ["W", 0.2892, 0.5271, 0.0594], ["Se", 0.9559, 0.1953, 0.9959], ["Se", 0.9569, 0.1948, 0.1243], ["W", 0.4557, 0.8613, 0.0596], ["Se", 0.121, 0.5289, 0.9965], ["Se", 0.1232, 0.5285, 0.1239], ["W", 0.456, 0.3604, 0.0596], ["Se", 0.1236, 0.027, 0.9954], ["Se", 0.123, 0.0283, 0.1245], ["W", 0.6237, 0.6963, 0.0593], ["Se", 0.2898, 0.3593, 0.9954], ["Se", 0.2878, 0.3597, 0.1234], ["W", 0.7897, 0.0282, 0.0601], ["Se", 0.456, 0.6947, 0.9949], ["Se", 0.4559, 0.6933, 0.1236], ["W", 0.6229, 0.1954, 0.0596], ["Se", 0.29, 0.8624, 0.9953], ["Se", 0.2893, 0.8617, 0.1241], ["W", 0.7906, 0.5278, 0.0591], ["Se", 0.4559, 0.1941, 0.9951], ["Se", 0.4569, 0.1953, 0.1244], ["W", 0.9558, 0.8626, 0.0601], ["Se", 0.6222, 0.5276, 0.9953], ["Se", 0.6257, 0.5295, 0.1223], ["W", 0.9551, 0.3612, 0.0601], ["Se", 0.623, 0.0281, 0.9955], ["Se", 0.6233, 0.0289, 0.1237], ["O", 0.8032, 0.4804, 0.5126], ["Mg", 0.0751, 0.4275, 0.6293], ["Mg", 0.5972, 0.382, 0.755], ["Mg", 0.1019, 0.7825, 0.8053], ["O", 0.0438, 0.7814, 0.5374], ["Mg", 0.9369, 0.787, 0.3885], ["O", 0.1262, 0.5581, 0.5678], ["Mg", 0.9913, 0.1083, 0.2699], ["Mg", 0.1867, 0.2266, 0.4673], ["O", 0.1794, 0.1966, 0.2906], ["O", 0.7223, 0.3276, 0.7223], ["Mg", 0.1524, 0.8063, 0.3468], ["O", 0.6594, 0.0359, 0.7362], ["Mg", 0.1823, 0.4568, 0.7384], ["Mg", 0.7287, 0.324, 0.8432], ["O", 0.6648, 0.4097, 0.4057], ["Mg", 0.0083, 0.3393, 0.4161], ["Mg", 0.4748, 0.797, 0.476], ["Mg", 0.9514, 0.4361, 0.5319], ["O", 0.8844, 0.6278, 0.653], ["Mg", 0.8398, 0.8716, 0.8464], ["Mg", 0.7703, 0.3303, 0.4553], ["O", 0.0674, 0.2035, 0.4087], ["O", 0.8443, 0.2448, 0.5188], ["O", 0.77, 0.7158, 0.8967], ["O", 0.2547, 0.3871, 0.5107], ["Mg", 0.4901, 0.2384, 0.4283], ["O", 0.1773, 0.5723, 0.6824], ["O", 0.3431, 0.4296, 0.7273], ["Mg", 0.691, 0.5364, 0.4623], ["O", 0.3502, 0.2979, 0.4182], ["Mg", 0.3694, 0.2987, 0.2683], ["Mg", 0.9575, 0.9004, 0.5064], ["Mg", 0.5699, 0.9435, 0.6723], ["O", 0.1425, 0.8272, 0.2687], ["O", 0.8464, 0.727, 0.4583], ["Mg", 0.7568, 0.0781, 0.4813], ["Mg", 0.4897, 0.4435, 0.3734], ["O", 0.1186, 0.4904, 0.3692], ["Mg", 0.9571, 0.2155, 0.8008], ["O", 0.8094, 0.8571, 0.3727], ["O", 0.1704, 0.5768, 0.265], ["Mg", 0.277, 0.5761, 0.3278], ["O", 0.4264, 0.2096, 0.7527], ["Mg", 0.1152, 0.0705, 0.8491], ["O", 0.6923, 0.7495, 0.6037], ["O", 0.5493, 0.4538, 0.516], ["Mg", 0.1981, 0.7521, 0.5341], ["Mg", 0.7914, 0.8549, 0.2984], ["O", 0.9761, 0.628, 0.7584], ["O", 0.5135, 0.3399, 0.3179], ["Mg", 0.2015, 0.0169, 0.5549], ["Mg", 0.3702, 0.6434, 0.6606], ["O", 0.3536, 0.1117, 0.2597], ["Mg", 0.7671, 0.1883, 0.335], ["Mg", 0.642, 0.5825, 0.8509], ["O", 0.2816, 0.6972, 0.4804], ["O", 0.3991, 0.5148, 0.6166], ["Mg", 0.5611, 0.722, 0.3619], ["O", 0.4447, 0.0418, 0.6762], ["O", 0.9566, 0.6568, 0.3381], ["O", 0.4997, 0.8249, 0.83], ["Mg", 0.5051, 0.5941, 0.7619], ["O", 0.4255, 0.5424, 0.3294], ["O", 0.5847, 0.4044, 0.6273], ["O", 0.2896, 0.9102, 0.7788], ["Mg", 0.9393, 0.7374, 0.2716], ["Mg", 0.8073, 0.6409, 0.7677], ["Mg", 0.0618, 0.6603, 0.6884], ["Mg", 0.1546, 0.0017, 0.2816], ["Mg", 0.6406, 0.0093, 0.815], ["Mg", 0.4692, 0.1988, 0.6289], ["O", 0.876, 0.345, 0.6317], ["Mg", 0.6259, 0.3473, 0.5424], ["O", 0.7059, 0.4705, 0.8168], ["Mg", 0.8282, 0.2027, 0.6894], ["Mg", 0.7436, 0.6782, 0.6646], ["Mg", 0.768, 0.186, 0.5862], ["Mg", 0.3833, 0.6379, 0.8516], ["Mg", 0.1928, 0.1811, 0.366], ["Mg", 0.4325, 0.4893, 0.4746], ["O", 0.1125, 0.2792, 0.6262], ["O", 0.6287, 0.5476, 0.7193], ["O", 0.8311, 0.8631, 0.6999], ["Mg", 0.2785, 0.5635, 0.5311], ["O", 0.4952, 0.7459, 0.7225], ["Mg", 0.2711, 0.3374, 0.5829], ["Mg", 0.6174, 0.9583, 0.2736], ["Mg", 0.2151, 0.974, 0.4288], ["O", 0.2965, 0.1781, 0.6023], ["O", 0.0055, 0.9609, 0.5949], ["Mg", 0.5585, 0.6012, 0.2709], ["Mg", 0.296, 0.3453, 0.8546], ["O", 0.4462, 0.4549, 0.2225], ["O", 0.1499, 0.0774, 0.7118], ["Mg", 0.9993, 0.5111, 0.32], ["Mg", 0.2817, 0.7828, 0.2638], ["O", 0.9666, 0.0147, 0.8976], ["O", 0.485, 0.6633, 0.5218], ["Mg", 0.7299, 0.4692, 0.3291], ["O", 0.2235, 0.4712, 0.8881], ["Mg", 0.5083, 0.0614, 0.5311], ["Mg", 0.3933, 0.0992, 0.8199], ["O", 0.9119, 0.3589, 0.8323], ["O", 0.4549, 0.517, 0.8356], ["O", 0.4534, 0.8935, 0.2277], ["Mg", 0.0045, 0.7867, 0.6102], ["O", 0.323, 0.9419, 0.555], ["Mg", 0.9565, 0.6485, 0.4798], ["O", 0.9899, 0.4818, 0.4569], ["Mg", 0.3704, 0.7833, 0.773], ["Mg", 0.1246, 0.1204, 0.6406], ["O", 0.0134, 0.8955, 0.8098], ["Mg", 0.3358, 0.8959, 0.6255], ["O", 0.5869, 0.1483, 0.822], ["Mg", 0.4754, 0.1531, 0.3227], ["Mg", 0.7632, 0.4253, 0.6504], ["O", 0.5755, 0.0607, 0.3207], ["O", 0.0961, 0.6819, 0.8688], ["Mg", 0.5758, 0.8207, 0.572], ["O", 0.7416, 0.6374, 0.2845], ["Mg", 0.2652, 0.2415, 0.7511], ["Mg", 0.0932, 0.5151, 0.8492], ["O", 0.3078, 0.7695, 0.3402], ["O", 0.5709, 0.6034, 0.4216], ["O", 0.8211, 0.3673, 0.3113], ["Mg", 0.8342, 0.9327, 0.6274], ["O", 0.7496, 0.0441, 0.6352], ["Mg", 0.4662, 0.4447, 0.6702], ["O", 0.8134, 0.1853, 0.4101], ["O", 0.1251, 0.974, 0.3611], ["O", 0.8189, 0.0681, 0.2939], ["O", 0.7069, 0.7275, 0.7967], ["O", 0.826, 0.0153, 0.8037], ["Mg", 0.8855, 0.0463, 0.4012], ["Mg", 0.5598, 0.5737, 0.5706], ["O", 0.5924, 0.9529, 0.5201], ["O", 0.138, 0.233, 0.8079], ["Mg", 0.6954, 0.8669, 0.7499], ["Mg", 0.2666, 0.9908, 0.7126], ["Mg", 0.5643, 0.1402, 0.7376], ["O", 0.4449, 0.8117, 0.6222], ["O", 0.9617, 0.9259, 0.2607], ["O", 0.3069, 0.1754, 0.8616], ["O", 0.2391, 0.5926, 0.797], ["O", 0.1638, 0.8416, 0.6589], ["Mg", 0.1537, 0.6273, 0.4237], ["Mg", 0.4655, 0.9323, 0.3748], ["Mg", 0.9801, 0.9687, 0.7467], ["O", 0.8422, 0.9676, 0.4736], ["O", 0.1072, 0.7741, 0.4246], ["Mg", 0.7181, 0.7932, 0.4413], ["O", 0.3952, 0.0591, 0.3929], ["O", 0.5793, 0.2103, 0.4836], ["O", 0.6007, 0.7861, 0.288], ["O", 0.9818, 0.3158, 0.7362], ["O", 0.1524, 0.0453, 0.4859], ["O", 0.6007, 0.1916, 0.5865], ["Mg", 0.9017, 0.4267, 0.7595], ["O", 0.5609, 0.8514, 0.4106], ["H", 0.3793, 0.066, 0.2348], ["H", 0.1533, 0.5225, 0.2347], ["H", 0.4613, 0.8461, 0.1985], ["H", 0.5053, 0.4483, 0.1978], ["H", 0.8345, 0.7145, 0.9199], ["H", 0.211, 0.4609, 0.9247], ["H", 0.0558, 0.6942, 0.8992], ["H", 0.9422, 0.0789, 0.9098]]}, "definitions": "The barrier for holes is the channel's valence edge less the insulator's, and that for electrons is the insulator's conduction edge less the channel's. By our own rule, the glass's valence edge passes over one filled level for every 20 anions, which in oxides usually puts it 0.2 to 0.7 eV under the highest, and with nitrogen can put it further. Its conduction edge passes over up to as many empty levels that are spread over fewer than ten atoms.", "run_times": ["r²SCAN and HSE06 on the channel in our DFT code, 2 runs (3 to 12 atoms): 24 to 45 s each on 16 vCPUs (AMD EPYC, Intel Xeon).", "melt, quench and vibrations of the glass with PET-MAD, 6 runs (132 atoms): 2,167 to 2,276 s each on 4 vCPUs (AMD EPYC).", "r²SCAN relaxation of the glass in our DFT code, 6 runs (132 atoms): 111 to 925 s each on 16 vCPUs (AMD EPYC, Intel Xeon).", "levels of the glass in our DFT code, once with HSE06 and twice with dielectric-dependent PBE0, 6 runs (132 atoms): 323 to 548 s each on 16 vCPUs (AMD EPYC).", "melt and quench of the film with PET-MAD, 16 runs (168 atoms): 2,669 to 4,823 s each on 4 vCPUs (AMD EPYC).", "relaxation of the sheet on the film with PET-MAD and D3, 16 runs (204 atoms): 609 to 923 s each on 4 vCPUs (AMD EPYC).", "r²SCAN+rVV10 relaxation of the stack in our DFT code, 16 runs (204 atoms): 79 to 272 s each on 16 vCPUs (AMD EPYC, Intel Xeon)."]}